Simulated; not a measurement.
{"formula": "Mn3FeAs4", "space_group": "P2/m", "property": "plasma frequency and Fermi velocity", "method": {"name": "r²SCAN", "program": "The DFT code and BoltzTraP2 26.3.1", "known_error": "In our tests on 28 metals, its plasma frequencies missed the measured ones by 13% in the median and were mostly too high, most of all in the magnets Fe and FeSn, at 1.7 and 2.6 times the measured."}, "notes": ["BoltzTraP2 interpolated the bands from 2988 irreducible k-points. The sums over the Fermi surface are at 300 K, without spin–orbit coupling. The plasma frequency is Drude's, unscreened. All electrons are taken to have one mean free path λ, which isn't calculated. Correlations that make electrons heavier are left out.", "These are the figures of the magnetic order that is given, and can change much with that order.", "The remaining notes are on the crystal's structure and ground state.", "r²SCAN puts the magnetic metals Cr, Fe and Co too low in energy beside many of their compounds, so one that has been made can seem unstable, most of all where that element is among its competing phases.", "r²SCAN can give a metal moments that are too large, or that the real one lacks, and can choose the wrong order.", "r²SCAN's large moments on Mn made several metals' volumes over 5% too large in our tests."], "values": {"plasma_frequency_eV": 4.68, "rms_fermi_velocity_1e5_m_per_s": 5.75, "resistivity_times_mean_free_path_1e-16_ohm_m2": 15.4, "lowest_plasma_frequency_eV": 4.62, "highest_plasma_frequency_eV": 4.74, "resistivity_times_mean_free_path_along_best_axis_1e-16_ohm_m2": 14.6, "resistivity_times_mean_free_path_along_worst_axis_1e-16_ohm_m2": 16.5, "spin_polarisation_of_current_percent": 81}, "structure": {"cell": {"a": 5.545, "b": 3.749, "c": 6.441, "beta": 90.14}, "sites": [["Mn", "1a", 0, 0, 0], ["Mn", "1d", 0.5, 0, 0], ["Mn", "1f", 0, 0.5, 0.5], ["Fe", "1h", 0.5, 0.5, 0.5], ["As", "2m", 0.257, 0, 0.338], ["As", "2n", 0.2538, 0.5, 0.8309]], "relaxed_in": "r²SCAN", "starting_structure": "a calculated one from the Alexandria database"}, "ground_state": {"method": "r²SCAN", "program": "dft", "energy_above_hull_meV_per_atom": 29, "magnetic_order": "ferromagnetic"}, "notes_on_the_results": {"notes": ["The plasma frequency is 4.74 eV along b, 4.68 at 16° from [101] and 4.62 at 24° from [10−1], with a root mean square of 4.68.", "The resistivity times λ is 14.6 × 10⁻¹⁶ Ω m² along b, 15.3 at 7° from the normal to the ab plane and 16.5 at 7° from a, with a harmonic mean of 15.4.", "The mean plasma frequency is 4.46 eV for the majority spin and 1.43 eV for the minority spin, which add in squares. In these sums the two spins have 0.21 and 0.21 states per eV and atom, with root-mean-square velocities of 7.78 and 2.46 × 10⁵ m/s. With one relaxation time, the current's spin polarisation is 81%, in favour of the majority spin.", "The remaining notes are on the crystal's structure and ground state.", "The crystal's relaxation began in space group Pm with 8 atoms in the primitive cell, and ended within 0.03 Å of the higher symmetry of space group P2/m."]}, "run_times": {"this_property": ["r²SCAN single point with band energies, 12 runs (8 atoms, 640 k-points, spin-polarised): from 40 s (bands at 155 k-points) to 71 s (bands at 598 k-points) on 16 vCPUs (AMD EPYC), summing to 11 min.", "BoltzTraP2, band interpolation and Boltzmann transport, 4 runs (8 atoms): from 14 s (12 bands, 403 irreducible k-points) to 78 s (12 bands, 2,988 irreducible k-points) on 4 vCPUs (AMD EPYC), summing to 2.2 min.", "Together these used 3.1 vCPU-hours."]}}